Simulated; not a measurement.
{"formula": "RbAuBr3", "space_group": "C2/m", "property": "large polarons", "method": {"name": "r²SCAN+rVV10, by Fröhlich's model and Feynman's solution of it, from the band masses, the Born charges and the vibrations at Γ, with the response to a field in r²SCAN", "program": "dft", "known_error": "In our tests on six simple semiconductors and halides, the electrons' coupling lay within 20% of the value that follows from measurements in five (listed by Devreese, arXiv:cond-mat/0004497) and was half of it in CuCl (whose measured phonon we took from memory), and holes, edges of d or f bands and compounds of Pb, Bi or Po weren't tested."}, "notes": ["Spin–orbit coupling is left out. Where an edge is made of the levels of Au or Br, other than s levels, it can change that carrier's mass severalfold, and the other values change with the mass.", "Masses are in electron masses, at the polar phonons' energy from each band edge, and α is the Fröhlich coupling. The model leaves out short-range forces, which can trap a carrier whatever its α.", "Here k is in the reciprocal vectors of the cell that is given."], "caution": "Some of these results are doubtful; see the notes after them.", "structure": {"cell": {"a": 12.751, "b": 7.342, "c": 8.022, "beta": 120.32}, "sites": [["Rb", "4i", 0.2656, 0, 0.7676], ["Au", "2a", 0, 0, 0], ["Au", "2d", 0, 0.5, 0.5], ["Br", "4i", 0.279, 0, 0.3467], ["Br", "8j", 0.0308, 0.2382, 0.8082]], "relaxed_in": "r²SCAN+rVV10", "starting_structure": "a measured one from the Crystallography Open Database"}, "values": {"electron_frohlich_coupling": null, "electron_polaron_binding_meV": null, "electron_polaron_mass_m_e": null, "hole_frohlich_coupling": null, "hole_polaron_binding_meV": null, "hole_polaron_mass_m_e": null, "mean_longitudinal_polar_phonon_meV": null}, "ground_state": {"method": "r²SCAN+rVV10", "program": "dft", "energy_above_hull_meV_per_atom": 0, "magnetic_order": "none"}, "notes_on_the_results": {"notes": ["A polar vibration is so soft that the coupling depends on small errors in the forces. The lowest polar one lies at 45 cm⁻¹, and its kinetic energy is 54% Rb, 34% Au and 12% Br. Adding (2.5 meV)² to the square of each vibration's energy changes the coupling by more than our limit of 8%.", "ε∞ is 9.90 and ε₀ is 14.8, and 1/ε∞ − 1/ε₀, as a mean over directions, is 0.0397. The longitudinal polar modes that screen most lie between 6 and 12 meV. Of all this, only ε∞ counts as a value.", "Electrons, at a point near k = (0, 0.5, 0): the conductivity mass is 0.16, and α uses ⟨√m⟩² = 0.24. Summed over the polar modes, α is 0.97, and with a mean phonon of 9 meV the length √(ħ/2mω) is 41.2 Å. The polaron is bound by 9.1 meV, and its mass is 0.20. With the band's anisotropy, the coupling is taken to add to the polaron's mass as α = 1.35 would in a round band. By direction and band, the masses run from about 0.065 to 4.5 or more, so one mass stands for them only roughly. None of these numbers for the electrons counts as a value, since they rest on that soft vibration.", "Holes, at a point near k = (0.44, 0, −0.4): the conductivity mass is 0.30, and α uses ⟨√m⟩² = 0.36. Summed over the polar modes, α is 1.00, and with a mean phonon of 9 meV the length √(ħ/2mω) is 33.8 Å. The polaron is bound by 9.5 meV, and its mass is 0.37. With the band's anisotropy, the coupling is taken to add to the polaron's mass as α = 1.17 would in a round band. By direction and band, the masses run from about 0.15 to 1.1 or more, so one mass stands for them only roughly. None of these numbers for the holes counts as a value, since they rest on that soft vibration, and since in r²SCAN+rVV10 another valley at a point near k = (0, 0.4, 0), or a flat stretch of the band, lies within 0.05 eV of their edge, and the model leaves that out.", "With so narrow a calculated gap, ε∞ and a light band's mass can be far off, and the polarons' values with them.", "The remaining notes are on the crystal's structure and ground state.", "In r²SCAN+rVV10, a gap as narrow as this crystal's is often half the real one, or less."]}, "run_times": {"this_property": ["r²SCAN+rVV10 finite-difference Γ-point phonons with their ground state (10 atoms, 120 k-points): 92 s on 16 vCPUs (AMD EPYC).", "r²SCAN DFPT permittivity and Born charges with their ground state (10 atoms, 120 k-points, 972-point k-mesh for the density and further k-points of its own for the field's response): 2.2 min on 16 vCPUs (AMD EPYC).", "r²SCAN+rVV10 single point with band energies, 4 runs (10 atoms, 72 k-points): from 7 s (bands at 30 k-points) to 14 s (bands at 197 k-points) on 16 vCPUs (AMD EPYC), summing to 39 s.", "r²SCAN+rVV10 single point with band energies, 2 runs (10 atoms, 72 k-points): 12 s (bands at 9 k-points) and 14 s (bands at 1 k-point) on 4 vCPUs (AMD EPYC).", "Together these used 72 vCPU-minutes."]}}